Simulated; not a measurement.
{"material": "amorphous SiO₂/largely crystalline HfO₂ with an oxide layer of 75% Gd and 25% Ca", "family": "dipole layers between amorphous silica and largely crystalline hafnia", "design": {"dopant": "Gd", "codopant": "Ca", "share": 25}, "added_cations_1e14_per_cm2": {"Ca": 1.81, "Gd": 5.44}, "method": "Learned potentials made this structure. NEP89 quenched the two films, and PET-MAD relaxed them, and then, with every mass set to 25 u, melted the middle of the stack at 5000 K, held it at 3200 K for 4.5 ps, cooled it to 1400 K in 9 ps and then to 100 K, and relaxed it. r²SCAN in VASP at 420 eV (PAW, Γ point, dipole correction) then relaxed it for up to 12 steps, towards 0.12 eV/Å. Atoms tagged 0 stayed where the potentials put them, and those tagged 2 moved as one body. A threshold shift is the vacuum step of a blank, which is the same stack with a layer of HfO₂, less this stack's. The learned potential is poor for open 4f shells, so it melted Y in place of Gd, and only the DFT relaxation tells the two apart. There Gd is trivalent, with its 4f electrons held in the core, so their levels are left out of the gap. Our DFT code has no PAW file of Eu, Gd or Yb with 4f in the core, so VASP calculated these cells. The undoped ones are our DFT code's.", "check_against_measurements": "This method missed its check: for six elements, differences between mean shifts were 0.32 V off, where 0.25 was allowed and predicting no change gives 0.44. That supports a large change's direction, and not its size. The other quantities are unchecked. No measured shift was compared for Ca. Measured with Gd alone, in other stacks: about −0.35 V from a cap of unknown dose, though +0.11 V without the gate's silicon overlayer (Caraveo-Frescas et al., Applied Physics Letters, 2012).", "limits": "There is no silicon channel, gate metal or fixed charge, and the layer was put at the interface by hand. The potentials have no explicit long-range electrostatics. PET-MAD's energies favour large dipoles more than r²SCAN's do, so it probably exaggerates differences between layers. The slab's free faces can set its gap. The melt's height is fixed by an assumed volume for each oxide, which the added thickness mostly repeats.", "note": "This is one small glass. Its step scatters from glass to glass by 0.6 to 1.2 V, depending on the layer, so only the mean of many is a prediction. A state's shares are of its weight inside VASP's PAW spheres, and another division would give other shares.", "zero_of_the_shifts": "The blank only adds HfO₂ to HfO₂, which should shift nothing, yet its vacuum step lies 0.26 ± 0.05 V from that of the stack with no layer, for an unknown cause. So the zero of these shifts is unsure by about that much, and those from the blank were mostly more negative than the measured ones.", "threshold_shift_of_all_cells_V": {"mean": -0.67, "standard_error": 0.079, "cells": 127, "mean_from_the_stack_with_no_layer": -0.409}, "r2SCAN": {"vacuum_step_hafnia_less_silica_eV": -0.753, "slab_gap_eV": 4.233, "highest_filled_state_shares": {"Si": 0.0, "O": 0.91, "Hf": 0.03, "Gd": 0.06, "Ca": 0.0}, "lowest_empty_state_shares": {"Si": 0.0, "O": 0.16, "Hf": 0.82, "Gd": 0.02, "Ca": 0.0}, "threshold_shift_V": -1.099, "largest_force_left_eV_per_angstrom": 0.115, "dopants": {"Ca": {"effective_coordination_number": 4.14, "oxygen_bond_angstrom": 2.399, "share_of_its_oxygens_on_Si": 0.8, "share_of_its_oxygens_on_Hf": 0.3}, "Gd": {"effective_coordination_number": 5.91, "oxygen_bond_angstrom": 2.316, "share_of_its_oxygens_on_Si": 0.44, "share_of_its_oxygens_on_Hf": 0.63}}, "Si_O_Si_bridges": 43, "oxygens_on_one_Si": 11, "O_O_bonds": 0}, "structure_from_the_learned_potentials": {"cell_angstrom": [10.5, 10.5, 29.0], "elements": "Si Si Si O O O O O Si O O O O O O O O O Si O Si O O O Si O O O O O Si O Si O O Si Si O Si Si Si O O O Si O O O Si O O Si O Si Si O O O O O O O O Si O O O Si Si O Si Si Hf O O Hf Hf O Hf O O O O O O Hf O Hf O Hf Hf O O Hf Hf O O O O Hf O O Hf O O O O Hf Hf Hf O Hf O O O O O Hf O O O O O Hf O Hf Hf O Hf O O O Hf O Hf O O O O O Hf O O O O O O Gd O Gd Ca O O Ca O O O O Gd Gd Gd Gd O", "tags": "1010001100100101101101001010101101011000111101100110110100011001010110001221222122211212222212121222111211211122111121211121212211112222212111211111111111111111111", "positions_angstrom": [[6.282, 9.335, 10.703], [5.356, 6.507, 6.003], [5.502, 1.632, 9.342], [4.18, 5.397, 5.842], [1.628, 4.806, 5.77], [1.114, 8.47, 7.937], [5.084, 2.57, 10.564], [5.582, 0.866, 13.389], [8.049, 5.33, 6.214], [6.78, 2.412, 8.667], [1.368, 2.128, 13.096], [6.089, 2.103, 6.15], [2.906, 4.525, 8.066], [3.592, 1.614, 12.162], [0.042, 10.028, 6.138], [9.022, 0.801, 13.147], [5.27, 3.319, 13.088], [6.75, 5.894, 5.409], [2.811, 5.608, 9.311], [4.558, 6.402, 13.039], [1.043, 8.726, 6.344], [5.842, 8.126, 9.678], [2.514, 9.02, 5.785], [9.442, 9.755, 8.471], [0.308, 1.709, 9.696], [4.476, 9.098, 7.689], [2.365, 7.366, 11.975], [7.927, 3.803, 6.723], [1.899, 10.062, 12.599], [8.487, 1.21, 6.92], [0.161, 4.656, 10.485], [1.548, 1.024, 10.491], [0.017, 8.71, 9.094], [10.25, 4.788, 11.997], [3.513, 2.834, 6.129], [2.087, 1.095, 12.017], [8.374, 0.818, 11.659], [0.571, 7.324, 5.684], [4.574, 1.642, 6.502], [4.758, 7.742, 8.523], [5.332, 1.935, 12.113], [9.425, 1.335, 10.476], [5.617, 0.177, 10.086], [5.671, 8.715, 12.046], [0.358, 5.767, 6.123], [0.619, 3.265, 9.866], [0.656, 8.901, 10.618], [5.62, 6.753, 7.585], [9.351, 6.058, 8.649], [1.312, 5.686, 9.977], [9.144, 4.957, 9.803], [4.083, 9.208, 6.108], [3.705, 5.437, 10.679], [0.638, 7.425, 14.923], [9.804, 0.37, 7.342], [9.568, 7.438, 9.404], [4.896, 7.964, 5.383], [0.142, 5.61, 7.744], [4.504, 1.344, 8.107], [7.104, 6.712, 13.33], [10.219, 6.061, 14.937], [0.369, 1.413, 8.046], [4.37, 0.25, 5.684], [3.227, 5.973, 12.175], [9.456, 5.36, 5.388], [0.389, 8.243, 13.442], [3.315, 7.041, 8.689], [1.303, 8.584, 12.113], [5.758, 7.606, 13.217], [8.207, 6.273, 7.535], [3.06, 4.377, 6.442], [7.349, 2.369, 7.131], [6.129, 7.611, 18.097], [9.959, 5.287, 23.56], [6.462, 8.094, 23.616], [8.15, 0.197, 19.428], [1.212, 9.245, 23.185], [9.961, 0.037, 23.562], [8.21, 3.994, 23.189], [6.542, 6.518, 19.811], [1.211, 7.775, 21.794], [1.209, 5.25, 21.602], [2.96, 5.287, 23.556], [6.804, 9.484, 18.5], [8.304, 1.552, 17.91], [2.961, 1.411, 22.086], [10.4, 2.618, 15.73], [8.213, 9.244, 23.189], [6.458, 2.844, 23.617], [6.46, 1.408, 22.091], [1.21, 3.995, 23.184], [8.208, 2.523, 21.803], [8.455, 4.192, 17.381], [2.962, 6.661, 22.086], [8.306, 5.29, 19.286], [4.719, 0.0, 21.604], [4.246, 8.274, 16.87], [2.962, 8.097, 23.612], [4.716, 5.251, 21.604], [4.711, 3.995, 23.186], [2.746, 3.91, 19.138], [4.514, 8.591, 19.371], [1.088, 0.206, 19.464], [8.211, 7.774, 21.8], [8.42, 6.856, 17.892], [6.437, 1.311, 16.045], [8.21, 5.248, 21.606], [3.06, 7.648, 18.352], [10.234, 7.791, 18.077], [4.702, 4.697, 19.419], [4.713, 7.775, 21.798], [9.958, 1.409, 22.089], [1.088, 1.478, 17.903], [10.16, 4.019, 19.189], [2.196, 7.123, 15.124], [4.204, 0.527, 17.559], [8.21, 10.498, 21.606], [3.408, 3.044, 13.943], [6.46, 5.285, 23.563], [9.922, 1.296, 19.992], [2.96, 0.923, 19.951], [1.309, 6.427, 17.943], [1.209, 0.0, 21.602], [9.919, 2.656, 17.686], [9.964, 8.096, 23.612], [4.78, 0.051, 19.371], [4.714, 9.245, 23.187], [1.208, 2.524, 21.795], [1.283, 5.173, 19.544], [2.953, 6.408, 20.032], [6.402, 1.158, 19.972], [10.019, 6.536, 19.933], [6.462, 6.658, 22.09], [4.711, 2.525, 21.797], [9.96, 6.66, 22.088], [6.461, 0.035, 23.565], [2.962, 0.037, 23.555], [2.504, 4.749, 12.976], [2.959, 2.847, 23.61], [3.309, 4.1, 15.582], [6.683, 2.898, 17.365], [4.852, 3.152, 18.071], [9.961, 2.846, 23.614], [9.699, 9.441, 19.04], [1.6, 8.976, 18.609], [7.154, 1.948, 11.8], [4.484, 6.033, 17.98], [3.044, 2.407, 17.216], [8.514, 4.06, 13.902], [7.177, 2.282, 14.236], [0.36, 0.569, 14.542], [7.792, 9.864, 11.084], [0.008, 8.388, 16.114], [7.864, 5.013, 12.032], [3.156, 1.412, 15.141], [6.713, 4.034, 19.3], [6.501, 3.931, 15.701], [5.208, 8.361, 14.511], [7.962, 5.607, 15.542], [4.829, 10.385, 15.465], [0.194, 4.111, 14.006], [4.235, 6.432, 15.55], [6.364, 6.772, 16.32]]}, "structure_after_r2SCAN": {"cell_angstrom": [10.5, 10.5, 29.0], "elements": "Si Si Si O O O O O Si O O O O O O O O O Si O Si O O O Si O O O O O Si O Si O O Si Si O Si Si Si O O O Si O O O Si O O Si O Si Si O O O O O O O O Si O O O Si Si O Si Si Hf O O Hf Hf O Hf O O O O O O Hf O Hf O Hf Hf O O Hf Hf O O O O Hf O O Hf O O O O Hf Hf Hf O Hf O O O O O Hf O O O O O Hf O Hf Hf O Hf O O O Hf O Hf O O O O O Hf O O O O O O Gd O Gd Ca O O Ca O O O O Gd Gd Gd Gd O", "tags": "1010001100100101101101001010101101011000111101100110110100011001010110001221222122211212222212121222111211211122111121211121212211112222212111211111111111111111111", "positions_angstrom": [[6.366, 9.34, 10.661], [5.356, 6.507, 6.003], [5.503, 1.629, 9.34], [4.18, 5.397, 5.842], [1.628, 4.806, 5.77], [1.114, 8.47, 7.937], [5.089, 2.564, 10.561], [5.788, 0.685, 13.186], [8.049, 5.33, 6.214], [6.78, 2.412, 8.667], [1.445, 2.089, 13.012], [6.089, 2.103, 6.15], [2.906, 4.525, 8.066], [3.683, 1.455, 12.138], [0.042, 10.028, 6.138], [9.058, 0.78, 13.094], [5.293, 3.163, 13.102], [6.75, 5.894, 5.409], [2.803, 5.606, 9.287], [4.637, 6.301, 12.893], [1.043, 8.726, 6.344], [5.882, 8.174, 9.607], [2.514, 9.02, 5.785], [9.442, 9.755, 8.471], [0.404, 1.717, 9.674], [4.476, 9.098, 7.689], [2.465, 7.369, 11.876], [7.927, 3.803, 6.723], [1.905, 10.007, 12.564], [8.487, 1.21, 6.92], [0.2, 4.625, 10.453], [1.652, 1.007, 10.433], [0.017, 8.71, 9.094], [10.266, 4.66, 11.958], [3.513, 2.834, 6.129], [2.156, 1.021, 11.973], [8.44, 0.856, 11.596], [0.571, 7.324, 5.684], [4.574, 1.642, 6.502], [4.758, 7.742, 8.523], [5.401, 1.839, 12.059], [9.534, 1.367, 10.467], [5.637, 0.186, 10.108], [5.887, 8.58, 11.971], [0.358, 5.767, 6.123], [0.729, 3.275, 9.798], [0.691, 8.9, 10.575], [5.62, 6.753, 7.585], [9.351, 6.058, 8.649], [1.317, 5.709, 9.973], [9.178, 4.918, 9.767], [4.083, 9.208, 6.108], [3.741, 5.385, 10.597], [0.656, 7.419, 14.799], [9.804, 0.37, 7.342], [9.565, 7.436, 9.404], [4.896, 7.964, 5.383], [0.142, 5.61, 7.744], [4.504, 1.344, 8.107], [7.163, 6.53, 13.277], [10.259, 6.055, 14.892], [0.369, 1.413, 8.046], [4.37, 0.25, 5.684], [3.269, 5.941, 12.079], [9.456, 5.36, 5.388], [0.376, 8.136, 13.289], [3.315, 7.041, 8.689], [1.346, 8.534, 12.039], [5.855, 7.465, 13.121], [8.207, 6.273, 7.535], [3.06, 4.377, 6.442], [7.349, 2.369, 7.131], [6.052, 7.609, 17.943], [9.931, 5.286, 23.32], [6.434, 8.093, 23.375], [8.107, 0.159, 19.22], [1.184, 9.244, 22.944], [9.933, 0.036, 23.321], [8.181, 3.993, 22.949], [6.577, 6.569, 19.619], [1.183, 7.774, 21.554], [1.181, 5.249, 21.362], [2.931, 5.286, 23.316], [6.745, 9.467, 18.322], [8.255, 1.495, 17.725], [2.933, 1.41, 21.846], [10.368, 2.543, 15.674], [8.184, 9.243, 22.949], [6.429, 2.843, 23.376], [6.432, 1.407, 21.851], [1.182, 3.994, 22.944], [8.18, 2.522, 21.562], [8.434, 4.098, 17.274], [2.933, 6.66, 21.846], [8.283, 5.287, 19.083], [4.691, -0.001, 21.363], [4.244, 8.225, 16.7], [2.933, 8.096, 23.371], [4.688, 5.25, 21.364], [4.683, 3.994, 22.946], [2.675, 3.89, 18.948], [4.451, 8.568, 19.171], [1.054, 0.143, 19.259], [8.183, 7.773, 21.56], [8.479, 6.784, 17.653], [6.379, 1.257, 15.968], [8.182, 5.246, 21.366], [3.016, 7.614, 18.134], [10.222, 7.778, 17.88], [4.612, 4.647, 19.232], [4.685, 7.774, 21.558], [9.93, 1.408, 21.848], [1.029, 1.344, 17.689], [10.129, 4.02, 19.055], [2.226, 7.163, 14.976], [4.145, 0.426, 17.381], [8.182, 10.497, 21.366], [3.389, 2.982, 13.809], [6.432, 5.284, 23.323], [9.892, 1.297, 19.741], [2.923, 0.906, 19.721], [1.279, 6.411, 17.718], [1.181, -0.001, 21.362], [9.88, 2.582, 17.634], [9.936, 8.095, 23.372], [4.751, 0.016, 19.178], [4.686, 9.244, 22.946], [1.18, 2.523, 21.554], [1.24, 5.177, 19.326], [2.907, 6.394, 19.809], [6.376, 1.155, 19.741], [10.007, 6.553, 19.715], [6.434, 6.657, 21.85], [4.683, 2.524, 21.556], [9.932, 6.658, 21.847], [6.433, 0.034, 23.324], [2.934, 0.036, 23.314], [2.533, 4.732, 12.866], [2.93, 2.846, 23.37], [3.138, 4.017, 15.435], [6.639, 2.868, 17.262], [4.8, 3.067, 17.963], [9.933, 2.845, 23.373], [9.662, 9.43, 18.819], [1.563, 8.924, 18.423], [7.257, 2.031, 11.7], [4.442, 5.991, 17.81], [2.982, 2.317, 17.059], [8.578, 3.978, 13.873], [7.272, 2.182, 14.196], [0.358, 0.498, 14.526], [7.866, 9.924, 10.975], [0.031, 8.453, 15.932], [7.884, 4.753, 11.948], [3.212, 1.341, 14.961], [6.643, 4.09, 19.107], [6.442, 3.9, 15.621], [5.249, 8.225, 14.379], [7.978, 5.578, 15.445], [4.846, 10.268, 15.32], [0.269, 4.077, 14.014], [4.247, 6.306, 15.408], [6.342, 6.735, 16.223]]}, "run_times": ["melt and quench of 2 cells with the learned potential PET-MAD, 64 runs (163 atoms): 2,271 to 5,568 s each on 4 vCPUs (AMD EPYC, Intel Xeon).", "r²SCAN relaxation in VASP, 127 runs (163 atoms): 936 to 10,244 s each on 16 vCPUs (AMD EPYC, Intel Xeon).", "HSE06 single point in VASP, 4 runs (163 atoms): 1,462 to 2,427 s each on 16 vCPUs (AMD EPYC, Intel Xeon)."]}